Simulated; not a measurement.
{"material": "amorphous Ta₂O₅", "defect": "interstitial Fe", "method": "These results are calculated by density functional theory, in the hybrid HSE06 unless a key names another functional. The film is modelled by 6 periodic cells, with no surface, which were chosen from 8 for a low energy and a wide gap. First the learned potential PET-MAD-S 1.6 quenched them from the melt at about 70 K/ps, with springs to keep hot anions from pairing. r²SCAN then aged each by keeping whichever of over 100 local disturbances lowered it, and r²SCAN+rVV10 relaxed it to zero stress. Plain r²SCAN then relaxed its atoms once more. Each site is a random hollow of a cell. The film only relaxes about the defect, and isn't melted or annealed with it, so an impurity that was there during growth may be bonded otherwise. The search can move the defect by a bond or more, and to another place at each charge. Our plane-wave PAW DFT code relaxed each charge at fixed volume and spin, first in r²SCAN (500 eV) from distorted starts and from the neighbouring charges' structures, and then in HSE06 (450 eV) from the best of those, at Γ. Spin–orbit coupling and zero-point motion are left out. Charged cells have Kumagai and Oba's correction, and vertical levels that of Gake et al., both in our own code, with the film's dielectric constants from perturbation theory in r²SCAN, at Γ in one to three of its cells.", "known_error": "In our tests, mostly on vacancies, H and main-group guests in oxides and nitrides, a site's thermodynamic level in HSE06 moved by 0.05 eV in VASP at the same structures (root mean square), by 0.2 in a cell four times as large, and by 0.2 with 60% more starts, which moved a mean of six sites by 0.1. Most hardly moved, and a few by 1 eV or more. Those starts moved HSE06's vertical levels by 0.4 eV, and formation energies in both HSE06 and r²SCAN by 0.2, apart from two sites in Si₃N₄. Where we compared them, HSE06's gaps of such cells lay from about 1.5 eV under measured ones (SiO₂ and AlN) to about 1 over (Nb₂O₅), so whether a level near an edge is in a real film's gap isn't settled.", "check_against_measurements": "In HSE06, eleven vertical levels in amorphous oxides were 0.9 eV from measured absorption, photoemission and detrapping energies (root mean square), which misses our bar of 0.6, though an absorption also has the attraction that these leave out. The error in a change was 1.2 eV, against 2.1 for predicting none. HSE06's thermodynamic levels in two silicate glasses failed against redox potentials in melts: under 80% of pairs were in order, and changes were worse than predicting none. A melt compensates each charge and these cells don't, and the errors follow the defect's charge, by about 1 eV for each unit.", "definitions": "A level is the Fermi level at which two relaxed charges are equal in energy, whatever barrier lies between them. A vertical level keeps the atoms of its first charge, and has no attraction between electron and hole. Each method's edges are its own highest filled and lowest empty levels of the same cell with nothing added. They can be tail states, and they and the film's own traps can lie on the miscoordinated atoms that a fast quench leaves. U is the level at which a charge gains an electron less that at which it loses one. It is given only at sites where every carrier is on or beside the defect, and the spin on the Fe changes in both steps with no bond between anions made or broken, so its mean needn't be the difference of the mean levels. A carrier counts as spread if under about half of it lies in a sphere of 15 atoms' volume. So small a cell can't hold a shallow, hydrogen-like state. A state with no unpaired electron is spin-restricted. Each method has its own state of each charge, which is the lowest that it found, except that one with a spread carrier has to be 0.7 eV lower to count, and one with a carrier trapped elsewhere 0.5 eV. Charges that weren't tried can be lower, as the film itself can trap further carriers. A bond is any contact within 0.45 Å of the covalent radii's sum that no third atom bridges at over 80°. Formation energies have the Fermi level at the method's own valence edge, and exchange atoms with bcc Fe. They leave out what the glass itself gained, where undoing the defect shows a gain. If the Fe held all the change, its formal valence would be the charge. An atom's spin or share is that in its Voronoi cell.", "charges_tried": ["+4", "+3", "+2", "+1", "0"], "site": "5 of 6", "place_angstrom": [10.29, 2.6, 10.86], "the_host_cells_atoms_by_number_of_bonds_in_r2scan": {"O": {"2": 46, "3": 28, "4": 1}, "Ta": {"5": 4, "6": 22, "7": 4}}, "structure_before_relaxing_made_from_the_r2scan_host": {"lattice_angstrom": [[11.188, -0.169, 0.145], [-0.169, 11.082, -0.002], [0.145, -0.003, 11.201]], "positions_angstrom": {"O1": [6.1, 0.51, 3.44], "O2": [3.11, 2.19, 7.35], "O3": [4.38, 4.87, 0.02], "O4": [6.13, 5.09, 5.58], "O5": [0.82, 10.47, 2.0], "O6": [4.6, 9.61, 4.82], "O7": [9.09, 10.78, 1.97], "O8": [0.57, 0.98, 8.39], "O9": [0.73, 4.13, 7.54], "O10": [9.71, 7.68, 3.4], "O11": [3.5, 2.63, 1.59], "O12": [9.59, 8.35, 9.29], "O13": [4.01, 9.97, 1.25], "O14": [8.76, 10.92, 9.41], "O15": [4.6, 9.09, 10.07], "O16": [3.33, 5.51, 2.93], "O17": [3.1, 0.1, 9.02], "O18": [5.71, 1.5, 1.23], "O19": [4.59, 2.23, 10.13], "O20": [6.05, 4.83, 8.09], "O21": [6.39, 0.8, 9.21], "O22": [9.71, 0.14, 6.88], "O23": [9.81, 6.3, 5.38], "O24": [10.11, 3.0, 6.06], "O25": [3.86, 6.84, 5.2], "O26": [0.37, 4.98, 4.87], "O27": [10.15, 3.55, 3.37], "O28": [6.95, 10.17, 12.5], "O29": [2.79, 3.98, 9.33], "O30": [-0.03, 6.55, 7.56], "O31": [8.14, 2.35, 8.05], "O32": [9.14, 8.61, 0.85], "O33": [0.93, 9.66, 8.52], "O34": [7.57, 3.11, 5.21], "O35": [7.09, 9.66, 7.77], "O36": [0.01, 6.6, 10.35], "O37": [0.49, 1.55, 3.14], "O38": [0.89, 6.17, 2.88], "O39": [8.79, 1.08, 3.94], "O40": [1.52, 7.44, 5.15], "O41": [5.89, 5.18, 2.36], "O42": [2.36, 9.25, 3.44], "O43": [8.45, 7.59, 7.0], "O44": [1.82, 1.86, 10.88], "O45": [2.09, 7.64, 9.39], "O46": [1.74, 10.23, 5.74], "O47": [2.69, 7.3, 1.06], "O48": [7.92, 6.28, 9.79], "O49": [4.79, 10.83, 7.16], "O50": [7.19, 0.45, 6.14], "O51": [6.9, 3.79, 10.48], "O52": [0.43, 8.21, 1.3], "O53": [1.65, 4.66, 0.56], "O54": [2.71, 4.32, 5.5], "O55": [5.72, 6.98, 11.16], "O56": [10.16, 5.57, 1.59], "O57": [7.99, 1.14, 0.3], "O58": [3.09, 0.8, 3.71], "O59": [7.5, 2.82, 2.52], "O60": [0.53, 1.07, 5.44], "O61": [8.24, 5.35, 3.58], "O62": [7.25, 9.03, 10.39], "O63": [5.06, 3.07, 3.88], "O64": [3.33, 8.65, 7.23], "O65": [7.87, 9.23, 5.02], "O66": [10.68, -0.37, -0.19], "O67": [5.18, 7.85, 2.11], "O68": [5.91, 7.12, 8.54], "O69": [3.61, 5.64, 7.52], "O70": [5.64, 2.48, 7.24], "O71": [10.62, 9.77, 4.23], "O72": [2.04, 9.85, 10.88], "O73": [10.64, 8.9, 6.71], "O74": [8.71, 4.79, 7.34], "O75": [5.92, 7.94, 6.22], "Ta76": [8.67, 10.23, 11.2], "Ta77": [4.54, 1.67, 2.87], "Ta78": [6.48, 2.0, 10.72], "Ta79": [6.83, 4.14, 3.71], "Ta80": [2.9, 3.38, -0.1], "Ta81": [3.0, 8.69, 5.35], "Ta82": [2.57, 3.99, 7.44], "Ta83": [1.21, 0.3, 10.06], "Ta84": [7.77, 7.99, 8.67], "Ta85": [10.18, 5.46, 3.55], "Ta86": [0.65, 6.26, 0.85], "Ta87": [8.11, 0.46, 7.83], "Ta88": [3.06, 9.19, 9.05], "Ta89": [5.53, 8.94, 0.55], "Ta90": [11.35, 10.69, 7.07], "Ta91": [5.21, 6.3, 6.72], "Ta92": [6.24, 5.57, 9.9], "Ta93": [4.51, 6.12, 1.58], "Ta94": [7.18, 3.6, 6.96], "Ta95": [10.26, 9.18, 2.29], "Ta96": [4.57, 1.22, 8.19], "Ta97": [10.3, 2.02, 4.45], "Ta98": [7.61, 0.88, 2.38], "Ta99": [10.47, 4.8, 6.7], "Ta100": [0.14, 7.77, 8.89], "Ta101": [9.44, 8.26, 5.37], "Ta102": [1.36, 0.01, 3.9], "Ta103": [2.2, 5.79, 4.43], "Ta104": [6.16, 9.85, 5.91], "Ta105": [2.3, 9.15, 1.49], "Fe106": [10.29, 2.6, 10.86]}}, "gap_in_hse06_ev": 4.89, "gap_in_r2scan_ev": 3.77, "levels": [{"charges": "+4/+3", "above_valence_edge_in_hse06_ev": 0.81, "below_conduction_edge_in_hse06_ev": 4.08, "above_valence_edge_in_r2scan_ev": -0.15, "notes_on_hse06": ["Here a carrier lies mainly on the film's atoms beyond the defect's first neighbours at charge +4, in a trap that the film has anyway or that the defect made."]}, {"charges": "+3/+2", "above_valence_edge_in_hse06_ev": 2.06, "below_conduction_edge_in_hse06_ev": 2.83, "above_valence_edge_in_r2scan_ev": 1.58}, {"charges": "+2/+1", "above_valence_edge_in_hse06_ev": 4.15, "below_conduction_edge_in_hse06_ev": 0.74, "above_valence_edge_in_r2scan_ev": 2.99}, {"charges": "+1/0", "above_valence_edge_in_hse06_ev": 4.56, "below_conduction_edge_in_hse06_ev": 0.32, "above_valence_edge_in_r2scan_ev": 3.63, "notes_on_hse06": ["Here a carrier lies mainly on the film's atoms beyond the defect's first neighbours at charge 0, in a trap that the film has anyway or that the defect made."]}], "vertical_levels": [{"from_charge": "+3", "to_charge": "+2", "above_valence_edge_in_hse06_ev": 3.34, "below_conduction_edge_in_hse06_ev": 1.55}, {"from_charge": "+2", "to_charge": "+3", "above_valence_edge_in_hse06_ev": 0.54, "below_conduction_edge_in_hse06_ev": 4.35}, {"from_charge": "+1", "to_charge": "+2", "above_valence_edge_in_hse06_ev": 2.81, "below_conduction_edge_in_hse06_ev": 2.08}], "u_by_charge_in_hse06_ev": {"+2": 2.09}, "states_in_hse06": [{"charge": "+4", "unpaired_electrons": 4, "carriers": "some trapped elsewhere in the film", "lowest_of_the_charges_tried_at_fermi_levels": "below 0.81 eV", "formation_energy_in_r2scan_ev": -5.8, "correction_included_in_hse06_ev": 1.71, "bonds_of_the_added_Fe": "O at 1.83, O at 1.87, O at 1.88, O at 1.89 Å", "atoms_with_most_spin": [{"atom": "Fe106", "spin": 4.23}, {"atom": "O75", "spin": -0.73, "from_the_added_atom_angstrom": 8.0, "bonds": "Ta at 1.99, Ta at 2.03 Å"}, {"atom": "O6", "spin": -0.2, "from_the_added_atom_angstrom": 5.8, "bonds": "Ta at 1.93, Ta at 1.94 Å"}, {"atom": "O11", "spin": 0.19, "from_the_added_atom_angstrom": 1.9, "bonds": "Fe at 1.88, Ta at 2.04, Ta at 2.13 Å"}], "other_minima": [{"uncorrected_energy_over_this_in_hse06_ev": 0.0, "unpaired_electrons": 6}, {"uncorrected_energy_over_this_in_hse06_ev": 0.77, "unpaired_electrons": 4, "carriers": "on or beside the defect"}], "unpaired_electrons_tried_in_either_method": [0, 2, 4, 6], "starts": {"HSE06": 3, "r²SCAN": 22}, "largest_force_ev_per_angstrom": 0.043, "relaxed_positions_of_atoms_that_moved_over_0.15_angstrom": {"O5": [1.52, 10.98, 1.85], "O6": [4.69, 9.47, 4.81], "O10": [9.44, 7.7, 3.5], "O11": [3.23, 2.48, 1.59], "O12": [9.59, 8.34, 9.07], "O29": [2.65, 4.02, 9.31], "O32": [9.13, 8.61, 0.67], "O36": [0.04, 6.79, 10.53], "O37": [0.69, 1.73, 3.18], "O43": [8.15, 7.37, 6.94], "O45": [2.1, 7.55, 9.26], "O52": [0.44, 8.41, 1.52], "O58": [3.23, 0.87, 3.88], "O71": [10.88, 9.99, 3.72], "O72": [1.97, 9.73, 10.79], "O73": [10.46, 8.92, 6.41], "O75": [5.75, 8.05, 6.26], "Ta80": [3.03, 3.53, -0.25], "Ta85": [10.2, 5.3, 3.53], "Ta86": [0.78, 6.29, 0.95], "Ta95": [10.01, 8.99, 2.31], "Ta101": [9.14, 8.03, 5.49], "Ta102": [1.51, -0.04, 3.94], "Ta104": [6.2, 10.0, 5.88], "Fe106": [12.83, 1.56, 12.89]}}, {"charge": "+3", "unpaired_electrons": 5, "carriers": "on or beside the defect", "lowest_of_the_charges_tried_at_fermi_levels": "above 0.81 eV and below 2.06 eV", "formation_energy_in_r2scan_ev": -5.95, "correction_included_in_hse06_ev": 1.23, "bonds_of_the_added_Fe": "O at 1.83, O at 1.86, O at 1.88, O at 1.89 Å", "atoms_with_most_spin": [{"atom": "Fe106", "spin": 4.22}, {"atom": "O11", "spin": 0.19, "from_the_added_atom_angstrom": 1.9, "bonds": "Fe at 1.88, Ta at 2.05, Ta at 2.12 Å"}, {"atom": "O5", "spin": 0.18, "from_the_added_atom_angstrom": 1.9, "bonds": "Fe at 1.86, Ta at 1.99, Ta at 2.10 Å"}, {"atom": "O37", "spin": 0.16, "from_the_added_atom_angstrom": 1.8, "bonds": "Fe at 1.83, Ta at 2.00, Ta at 2.11 Å"}], "other_minima": [{"uncorrected_energy_over_this_in_hse06_ev": 0.3, "unpaired_electrons": 5}], "unpaired_electrons_tried_in_either_method": [1, 3, 5], "starts": {"HSE06": 3, "r²SCAN": 17}, "largest_force_ev_per_angstrom": 0.021, "relaxed_positions_of_atoms_that_moved_over_0.15_angstrom": {"O5": [1.51, 10.99, 1.84], "O10": [9.46, 7.7, 3.52], "O11": [3.22, 2.5, 1.58], "O12": [9.6, 8.35, 9.12], "O18": [5.63, 1.62, 1.19], "O23": [9.81, 6.15, 5.37], "O32": [9.12, 8.61, 0.69], "O36": [0.04, 6.77, 10.52], "O37": [0.68, 1.73, 3.17], "O43": [8.22, 7.32, 7.0], "O52": [0.43, 8.42, 1.51], "O58": [3.21, 0.91, 3.86], "O71": [10.87, 10.02, 3.72], "O72": [1.96, 9.75, 10.78], "O73": [10.45, 8.92, 6.41], "O75": [5.76, 8.0, 6.33], "Ta80": [3.04, 3.55, -0.26], "Ta85": [10.21, 5.31, 3.53], "Ta86": [0.78, 6.3, 0.94], "Ta95": [10.01, 9.0, 2.32], "Ta101": [9.12, 8.01, 5.51], "Ta102": [1.52, -0.04, 3.94], "Fe106": [12.83, 1.57, 12.88]}}, {"charge": "+2", "unpaired_electrons": 4, "carriers": "on or beside the defect", "lowest_of_the_charges_tried_at_fermi_levels": "above 2.06 eV and below 4.15 eV", "formation_energy_in_r2scan_ev": -4.37, "correction_included_in_hse06_ev": 0.71, "bonds_of_the_added_Fe": "O at 1.93, O at 2.02, O at 2.15, O at 2.24, O at 2.28 Å", "atoms_with_most_spin": [{"atom": "Fe106", "spin": 3.71}], "other_minima": [{"uncorrected_energy_over_this_in_hse06_ev": 0.16, "unpaired_electrons": 4}], "unpaired_electrons_tried_in_either_method": [0, 2, 4], "starts": {"HSE06": 2, "r²SCAN": 15}, "largest_force_ev_per_angstrom": 0.022, "relaxed_positions_of_atoms_that_moved_over_0.15_angstrom": {"O66": [10.7, -0.14, -0.21], "Ta83": [1.29, 0.34, 9.91], "Fe106": [11.34, 1.01, 12.57]}}, {"charge": "+1", "unpaired_electrons": 3, "carriers": "on or beside the defect", "lowest_of_the_charges_tried_at_fermi_levels": "above 4.15 eV and below 4.56 eV", "formation_energy_in_r2scan_ev": -1.39, "correction_included_in_hse06_ev": 0.27, "bonds_of_the_added_Fe": "O at 1.93, O at 1.97, O at 2.15, O at 2.23 Å", "atoms_with_most_spin": [{"atom": "Fe106", "spin": 3.19}, {"atom": "Ta83", "spin": -0.19, "from_the_added_atom_angstrom": 2.7, "bonds": "O at 1.86, O at 1.93, O at 1.94, O at 2.02, O at 2.14, O at 2.27 Å"}], "unpaired_electrons_tried_in_either_method": [1, 3, 5], "starts": {"HSE06": 1, "r²SCAN": 12}, "largest_force_ev_per_angstrom": 0.031, "relaxed_positions_of_atoms_that_moved_over_0.15_angstrom": {"O11": [3.27, 2.44, 1.51], "O44": [1.75, 2.01, 10.69], "O63": [5.0, 3.1, 3.72], "Ta80": [2.98, 3.49, -0.2], "Fe106": [12.61, 1.27, 12.66]}}, {"charge": "0", "unpaired_electrons": 2, "carriers": "some trapped elsewhere in the film", "lowest_of_the_charges_tried_at_fermi_levels": "above 4.56 eV", "formation_energy_in_r2scan_ev": 2.25, "bonds_of_the_added_Fe": "O at 1.93, O at 1.96, O at 2.14, O at 2.25 Å", "atoms_with_most_spin": [{"atom": "Fe106", "spin": 3.18}, {"atom": "Ta89", "spin": -0.26, "from_the_added_atom_angstrom": 5.8, "bonds": "O at 1.95, O at 1.95, O at 1.96, O at 2.01, O at 2.07, O at 2.07 Å"}, {"atom": "Ta83", "spin": -0.2, "from_the_added_atom_angstrom": 2.7, "bonds": "O at 1.86, O at 1.93, O at 1.94, O at 2.01, O at 2.14, O at 2.27 Å"}, {"atom": "Ta88", "spin": -0.17, "from_the_added_atom_angstrom": 5.1, "bonds": "O at 1.85, O at 1.86, O at 1.93, O at 2.02, O at 2.16, O at 2.27 Å"}], "other_minima": [{"uncorrected_energy_over_this_in_hse06_ev": 0.0, "unpaired_electrons": 4}], "unpaired_electrons_tried_in_either_method": [0, 2, 4], "starts": {"HSE06": 4, "r²SCAN": 21}, "largest_force_ev_per_angstrom": 0.024, "relaxed_positions_of_atoms_that_moved_over_0.15_angstrom": {"O11": [3.28, 2.44, 1.51], "O44": [1.77, 1.99, 10.69], "O63": [5.01, 3.08, 3.73], "Ta80": [2.98, 3.49, -0.19], "Fe106": [12.6, 1.27, 12.65]}}]}